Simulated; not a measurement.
{"formula": "Lu2Ti2O7", "space_group": "Fd-3m", "property": "surface energy and band edges", "of": {"face": "(1 0 0)", "termination": "half a plane of Lu2Ti2, with O at 0.82 Å beneath it as cut"}, "method": {"name": "r²SCAN on a slab, with HSE06 for the band edges that are marked so", "program": "dft", "known_error": "In our tests on ten faces, ionisation energies were on average 0.4 eV off in HSE06 and 0.8 in r²SCAN, and up to 1.1 and 1.7 too low (MgO), and seven faces' affinities 0.3 and 0.4 eV off on average, and up to 0.9 and 1.2; the surface energy is untested."}, "notes": ["The band edges are the crystal's own, and leave out the face's states in the gap.", "The cut leaves half of one plane on each side, and a face that ends in a whole plane can have very different values.", "The cut breaks 16.0 Lu–O (2.16 to 2.44 Å) and 12.0 Ti–O (1.95 Å) bonds per nm², for the two new faces together.", "The slab is bare and stoichiometric. A learned potential (PET-OMat) chose its cut and starting positions, from which r²SCAN relaxed it, with its middle held. A reconstruction may have been missed.", "The remaining notes are on the crystal's structure and ground state.", "A real form can lie above another if it is made at high pressure or temperature. DFT can also misrank two forms, as r²SCAN puts rutile above anatase, and hcp Co above bcc.", "In a wide-gap oxide of Ti, V, Nb, Ta, Mo or W, the gap in r²SCAN is typically 0 to 15% below the measured edge of absorption, by our tests."], "caution": "Some of these results are doubtful; see the notes after them.", "values": {"surface_energy_J_per_m2": 2.24, "ionisation_energy_eV": 3.24, "electron_affinity_eV": 0.16, "ionisation_energy_hse06_eV": 3.84, "electron_affinity_hse06_eV": -0.48, "gap_at_face_eV": 2.03, "empty_surface_states_below_conduction_bottom_eV": 1.05, "tensile_surface_stress_averaged_over_directions_N_per_m": -3.6, "outer_atoms_move_out_from_slab_middle_A": {"Lu": -0.51, "Ti": -0.46}}, "structure": {"origin_choice": 2, "cell": {"a": 9.999}, "sites": [["Lu", "16c", 0, 0, 0], ["Ti", "16d", 0.5, 0.5, 0.5], ["O", "8a", 0.125, 0.125, 0.125], ["O", "48f", 0.4179, 0.125, 0.125]], "relaxed_in": "r²SCAN", "starting_structure": "a calculated one from the Materials Project", "slab": {"atoms": 110, "thickness_A": 25.0, "surface_cell": {"a": 7.07, "b": 7.07, "gamma": 90.0}}}, "ground_state": {"method": "r²SCAN", "program": "dft", "energy_above_hull_meV_per_atom": 19, "magnetic_order": "none"}, "notes_on_the_results": {"notes": ["The lowest of the face's empty states lies only 1.21 eV under the vacuum level, and so may reach well outside the face.", "The remaining notes are on the crystal's structure and ground state.", "The crystal lies 19 meV per atom above another structure of this formula, one built by analogy with a form of Tb₂Ti₂O₇, in space group P2_1."]}, "run_times": {"this_property": ["The learned potential PET-OMat, first guess at the structure, which DFT may not use (22 atoms): 11 s on 4 vCPUs (AMD EPYC).", "The learned potential PET-OMat, screening and relaxations of candidate slabs, 6 runs: from 2.2 min (at most 128 atoms, 1 face) to 10 min (at most 200 atoms, 1 face) on 16 vCPUs, summing to 29 min.", "r²SCAN single point, 19 runs: from 21 s (22 atoms, 99 k-points) to 19 min (176 atoms, 32 k-points, cell with vacuum) on 16 vCPUs, summing to 71 min.", "r²SCAN single point, 6 runs: from 9 s (22 atoms, 45 k-points) to 66 s (66 atoms, 4 k-points, cell with vacuum) on 4 vCPUs, summing to 2.7 min.", "r²SCAN relaxation in a fixed cell, 4 runs (cell with vacuum): from 47 s (66 atoms, 9 k-points, 9 steps) to 5.5 min (110 atoms, 6 k-points, 11 steps) on 16 vCPUs, summing to 9.6 min.", "r²SCAN single point with band energies, 2 runs (110 atoms, 9 k-points, cell with vacuum): 2.0 min (bands at 14 k-points) and 2.3 min (bands at 16 k-points) on 16 vCPUs (AMD EPYC).", "r²SCAN single point with band energies (22 atoms, 3×3×3 k-mesh, bands at 1 k-point): 5 s on 4 vCPUs (AMD EPYC).", "HSE06 single point with band energies (22 atoms, 3×3×3 k-mesh, bands at 2 k-points): 13 s on 16 vCPUs (AMD EPYC 9R45).", "HSE06 single point, 2 runs (66 atoms, 4 k-points, cell with vacuum): 23 to 53 min each on 16 vCPUs (AMD EPYC).", "Together these used 51 vCPU-hours.", "These runs were for 7 cuts of its faces together."]}}